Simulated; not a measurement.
{"series": "The structure and bands of amorphous In–Ga–Zn oxides with In:Zn = 2:1", "what_changes": "Ga's share of the cations, and the rate of cooling where the members' names differ in it", "about": "These values are gathered from the members' own records, and the series may have further members that aren't given here. A pair of members is compared in the methods that have both. The methods disagree on it if two put it in opposite orders, each by more than any stated margin, and it's otherwise too close to tell if one is within that margin. Signs are counted likewise. A percentage is null where the mean size is within the margin. Agreement between methods doesn't show that they're right.", "quantities": [{"quantity": "gap, in eV", "methods_and_checks": ["Plane-wave PAW calculations in the DFT code, on periodic amorphous cells of about 72 metal atoms, which a learned potential quenched and r²SCAN relaxed. The other methods are single points there, and the nuclei are at rest. DD-PBE0 has 1/ε∞ of exact exchange, and HISS is a double range-separated hybrid. DD-RSH-CAM has Thomas and Fermi's range here, counting the d shells, which isn't fitted to ε(q) as the published method's is. Each value is from six to eight cells, which the methods share, so they can agree on a difference that is only the cells' scatter. Cells that began to crystallise were dropped, and r²SCAN aged the rest by keeping the lower forms that passing defects set off. Real films are sputtered or grown, and not quenched. The gap is from the highest filled level to the lowest empty one. The former is a localised tail state, so it isn't a Tauc gap. Before any ageing, eight cells of InGaZnO₄ that were three times as large had mean gaps at Γ 11 ± 4% narrower in r²SCAN and 7 ± 2% in HSE06 than eight of this size (with standard errors). So the gap isn't converged in size, probably since a larger cell holds a deeper tail state. Against measured films, r²SCAN's densities of InGaZnO₄, In₂O₃ and Ga₂O₃ were 2.3% off and the peaks of six bond lengths 0.9% (root mean squares), within our bars of 5 and 2%. Ten measured gaps, of eight compositions from In:Ga:Zn 1:0:1 to Ga₂O₃, were compared with the nearest of ours. On average HSE06's were 21% too narrow, which misses our bar of 15%, r²SCAN's 56%, TASK's 25% and those of G₀W₀ on r²SCAN 6%, while HISS's were 8% too wide, DD-PBE0's 9% and DD-RSH-CAM's 34%. A measured gap is an extrapolated onset, which leaves out the tail states that set these. HSE06's changes with composition were off by 18% of the measured changes (0.14 eV), within our bar of 50%. With no bar set, for InGaZnO₄ and Ga₂O₃ the root of DD-PBE0's ε∞ was 3 to 5% under the refractive index at 620 to 980 nm, and that ε∞ with the ions' part was 1 and 10% over the static permittivity. The masses and edges weren't checked."], "members": [{"member": "In:Ga:Zn = 2:0:1, cooled at 30 K/ps", "note": "r²SCAN's standard error over 8 cells is 0.03. The two DD hybrids take 1/ε∞ = 0.246.", "r²SCAN": 0.86, "TASK": 1.71, "HSE06": 1.9, "HISS": 2.78, "DD-PBE0": 2.55, "DD-RSH-CAM": 3.34, "G₀W₀ on r²SCAN": 2.17}, {"member": "In:Ga:Zn = 2:1:1, cooled at 10 K/ps", "note": "r²SCAN's standard error over 8 cells is 0.04. The two DD hybrids take 1/ε∞ = 0.267.", "r²SCAN": 1.25, "TASK": 2.2, "HSE06": 2.33, "HISS": 3.26, "DD-PBE0": 3.19, "DD-RSH-CAM": 3.97, "G₀W₀ on r²SCAN": 2.69}, {"member": "In:Ga:Zn = 2:2:1, cooled at 10 K/ps", "note": "r²SCAN's standard error over 8 cells is 0.04. The two DD hybrids take 1/ε∞ = 0.278.", "r²SCAN": 1.39, "TASK": 2.37, "HSE06": 2.51, "HISS": 3.44, "DD-PBE0": 3.48, "DD-RSH-CAM": 4.27, "G₀W₀ on r²SCAN": 2.97}, {"member": "In:Ga:Zn = 2:3:1, cooled at 10 K/ps", "note": "r²SCAN's standard error over 8 cells is 0.04. The two DD hybrids take 1/ε∞ = 0.282.", "r²SCAN": 1.55, "TASK": 2.56, "HSE06": 2.67, "HISS": 3.62, "DD-PBE0": 3.68, "DD-RSH-CAM": 4.45, "G₀W₀ on r²SCAN": 3.14}], "agreement": {"margin": 0.1, "all methods": {"on_each_member's_sign": {"agree": 4, "disagree": 0}, "on_each_pair's_order": {"agree": 6, "disagree": 0}}, "TASK against r²SCAN": {"on_each_member's_sign": {"agree": 4, "disagree": 0}, "on_each_pair's_order": {"agree": 6, "disagree": 0}, "mean_difference": 0.948, "mean_absolute_difference_as_percent_of_the_mean_size": 75.0, "mean_absolute_difference_in_changes_between_members_as_percent_of_their_mean_size": 23.1}, "HSE06 against r²SCAN": {"on_each_member's_sign": {"agree": 4, "disagree": 0}, "on_each_pair's_order": {"agree": 6, "disagree": 0}, "mean_difference": 1.09, "mean_absolute_difference_as_percent_of_the_mean_size": 86.3, "mean_absolute_difference_in_changes_between_members_as_percent_of_their_mean_size": 12.7}, "HISS against r²SCAN": {"on_each_member's_sign": {"agree": 4, "disagree": 0}, "on_each_pair's_order": {"agree": 6, "disagree": 0}, "mean_difference": 2.01, "mean_absolute_difference_as_percent_of_the_mean_size": 159.4, "mean_absolute_difference_in_changes_between_members_as_percent_of_their_mean_size": 22.2}, "DD-PBE0 against r²SCAN": {"on_each_member's_sign": {"agree": 4, "disagree": 0}, "on_each_pair's_order": {"agree": 6, "disagree": 0}, "mean_difference": 1.96, "mean_absolute_difference_as_percent_of_the_mean_size": 155.4, "mean_absolute_difference_in_changes_between_members_as_percent_of_their_mean_size": 66.5}, "DD-RSH-CAM against r²SCAN": {"on_each_member's_sign": {"agree": 4, "disagree": 0}, "on_each_pair's_order": {"agree": 6, "disagree": 0}, "mean_difference": 2.75, "mean_absolute_difference_as_percent_of_the_mean_size": 217.4, "mean_absolute_difference_in_changes_between_members_as_percent_of_their_mean_size": 64.3}, "G₀W₀ on r²SCAN against r²SCAN": {"on_each_member's_sign": {"agree": 4, "disagree": 0}, "on_each_pair's_order": {"agree": 6, "disagree": 0}, "mean_difference": 1.48, "mean_absolute_difference_as_percent_of_the_mean_size": 117.2, "mean_absolute_difference_in_changes_between_members_as_percent_of_their_mean_size": 44.3}}}, {"quantity": "valence edge against a reference at the O atoms, in eV", "methods_and_checks": ["Plane-wave PAW calculations in the DFT code, on periodic amorphous cells of about 72 metal atoms, which a learned potential quenched and r²SCAN relaxed. The other methods are single points there, and the nuclei are at rest. DD-PBE0 has 1/ε∞ of exact exchange, and HISS is a double range-separated hybrid. DD-RSH-CAM has Thomas and Fermi's range here, counting the d shells, which isn't fitted to ε(q) as the published method's is. Each value is from six to eight cells, which the methods share, so they can agree on a difference that is only the cells' scatter. Cells that began to crystallise were dropped, and r²SCAN aged the rest by keeping the lower forms that passing defects set off. Real films are sputtered or grown, and not quenched. An edge's zero is the electrostatic potential within 0.5 Å of the O nuclei, less the free atom's, as a mean. It depends on the PAW datasets, so only changes between films in one method mean anything. Those aren't band offsets, since the zero moves with O's neighbours, as a core level does. Before any ageing, eight cells of InGaZnO₄ that were three times as large had mean gaps at Γ 11 ± 4% narrower in r²SCAN and 7 ± 2% in HSE06 than eight of this size (with standard errors). So the gap isn't converged in size, probably since a larger cell holds a deeper tail state."], "members": [{"member": "In:Ga:Zn = 2:0:1, cooled at 30 K/ps", "note": "r²SCAN's standard error over 8 cells is 0.03. The two DD hybrids take 1/ε∞ = 0.246.", "r²SCAN": -10.19, "TASK": -10.69, "HSE06": -11.0, "HISS": -12.01, "DD-PBE0": -11.38, "DD-RSH-CAM": -12.2}, {"member": "In:Ga:Zn = 2:1:1, cooled at 10 K/ps", "note": "r²SCAN's standard error over 8 cells is 0.04. The two DD hybrids take 1/ε∞ = 0.267.", "r²SCAN": -10.24, "TASK": -10.75, "HSE06": -11.04, "HISS": -12.08, "DD-PBE0": -11.58, "DD-RSH-CAM": -12.39}, {"member": "In:Ga:Zn = 2:2:1, cooled at 10 K/ps", "note": "r²SCAN's standard error over 8 cells is 0.04. The two DD hybrids take 1/ε∞ = 0.278.", "r²SCAN": -10.16, "TASK": -10.66, "HSE06": -10.99, "HISS": -12.02, "DD-PBE0": -11.61, "DD-RSH-CAM": -12.42}, {"member": "In:Ga:Zn = 2:3:1, cooled at 10 K/ps", "note": "r²SCAN's standard error over 8 cells is 0.05. The two DD hybrids take 1/ε∞ = 0.282.", "r²SCAN": -10.18, "TASK": -10.69, "HSE06": -11.0, "HISS": -12.03, "DD-PBE0": -11.64, "DD-RSH-CAM": -12.43}], "agreement": {"margin": 0.09, "all methods": {"on_each_member's_sign": {"agree": 4, "disagree": 0}, "on_each_pair's_order": {"agree": 0, "disagree": 0, "too_close_to_tell": 6}}, "TASK against r²SCAN": {"on_each_member's_sign": {"agree": 4, "disagree": 0}, "on_each_pair's_order": {"agree": 0, "disagree": 0, "too_close_to_tell": 6}, "mean_difference": -0.505, "mean_absolute_difference_as_percent_of_the_mean_size": 5.0, "mean_absolute_difference_in_changes_between_members_as_percent_of_their_mean_size": null}, "HSE06 against r²SCAN": {"on_each_member's_sign": {"agree": 4, "disagree": 0}, "on_each_pair's_order": {"agree": 0, "disagree": 0, "too_close_to_tell": 6}, "mean_difference": -0.815, "mean_absolute_difference_as_percent_of_the_mean_size": 8.0, "mean_absolute_difference_in_changes_between_members_as_percent_of_their_mean_size": null}, "HISS against r²SCAN": {"on_each_member's_sign": {"agree": 4, "disagree": 0}, "on_each_pair's_order": {"agree": 0, "disagree": 0, "too_close_to_tell": 6}, "mean_difference": -1.84, "mean_absolute_difference_as_percent_of_the_mean_size": 18.1, "mean_absolute_difference_in_changes_between_members_as_percent_of_their_mean_size": null}, "DD-PBE0 against r²SCAN": {"on_each_member's_sign": {"agree": 4, "disagree": 0}, "on_each_pair's_order": {"agree": 0, "disagree": 0, "too_close_to_tell": 6}, "mean_difference": -1.36, "mean_absolute_difference_as_percent_of_the_mean_size": 13.3, "mean_absolute_difference_in_changes_between_members_as_percent_of_their_mean_size": null}, "DD-RSH-CAM against r²SCAN": {"on_each_member's_sign": {"agree": 4, "disagree": 0}, "on_each_pair's_order": {"agree": 0, "disagree": 0, "too_close_to_tell": 6}, "mean_difference": -2.17, "mean_absolute_difference_as_percent_of_the_mean_size": 21.3, "mean_absolute_difference_in_changes_between_members_as_percent_of_their_mean_size": null}}}, {"quantity": "conduction edge against a reference at the O atoms, in eV", "methods_and_checks": ["Plane-wave PAW calculations in the DFT code, on periodic amorphous cells of about 72 metal atoms, which a learned potential quenched and r²SCAN relaxed. The other methods are single points there, and the nuclei are at rest. DD-PBE0 has 1/ε∞ of exact exchange, and HISS is a double range-separated hybrid. DD-RSH-CAM has Thomas and Fermi's range here, counting the d shells, which isn't fitted to ε(q) as the published method's is. Each value is from six to eight cells, which the methods share, so they can agree on a difference that is only the cells' scatter. Cells that began to crystallise were dropped, and r²SCAN aged the rest by keeping the lower forms that passing defects set off. Real films are sputtered or grown, and not quenched. An edge's zero is the electrostatic potential within 0.5 Å of the O nuclei, less the free atom's, as a mean. It depends on the PAW datasets, so only changes between films in one method mean anything. Those aren't band offsets, since the zero moves with O's neighbours, as a core level does."], "members": [{"member": "In:Ga:Zn = 2:0:1, cooled at 30 K/ps", "note": "r²SCAN's standard error over 8 cells is 0.009. The two DD hybrids take 1/ε∞ = 0.246.", "r²SCAN": -9.34, "TASK": -8.98, "HSE06": -9.09, "HISS": -9.22, "DD-PBE0": -8.83, "DD-RSH-CAM": -8.87}, {"member": "In:Ga:Zn = 2:1:1, cooled at 10 K/ps", "note": "r²SCAN's standard error over 8 cells is 0.008. The two DD hybrids take 1/ε∞ = 0.267.", "r²SCAN": -8.98, "TASK": -8.55, "HSE06": -8.71, "HISS": -8.82, "DD-PBE0": -8.39, "DD-RSH-CAM": -8.42}, {"member": "In:Ga:Zn = 2:2:1, cooled at 10 K/ps", "note": "r²SCAN's standard error over 8 cells is 0.01. The two DD hybrids take 1/ε∞ = 0.278.", "r²SCAN": -8.77, "TASK": -8.29, "HSE06": -8.48, "HISS": -8.58, "DD-PBE0": -8.13, "DD-RSH-CAM": -8.15}, {"member": "In:Ga:Zn = 2:3:1, cooled at 10 K/ps", "note": "r²SCAN's standard error over 8 cells is 0.02. The two DD hybrids take 1/ε∞ = 0.282.", "r²SCAN": -8.62, "TASK": -8.13, "HSE06": -8.33, "HISS": -8.41, "DD-PBE0": -7.96, "DD-RSH-CAM": -7.97}], "agreement": {"margin": 0.03, "all methods": {"on_each_member's_sign": {"agree": 4, "disagree": 0}, "on_each_pair's_order": {"agree": 6, "disagree": 0}}, "TASK against r²SCAN": {"on_each_member's_sign": {"agree": 4, "disagree": 0}, "on_each_pair's_order": {"agree": 6, "disagree": 0}, "mean_difference": 0.44, "mean_absolute_difference_as_percent_of_the_mean_size": 4.9, "mean_absolute_difference_in_changes_between_members_as_percent_of_their_mean_size": 18.6}, "HSE06 against r²SCAN": {"on_each_member's_sign": {"agree": 4, "disagree": 0}, "on_each_pair's_order": {"agree": 6, "disagree": 0}, "mean_difference": 0.275, "mean_absolute_difference_as_percent_of_the_mean_size": 3.1, "mean_absolute_difference_in_changes_between_members_as_percent_of_their_mean_size": 5.9}, "HISS against r²SCAN": {"on_each_member's_sign": {"agree": 4, "disagree": 0}, "on_each_pair's_order": {"agree": 6, "disagree": 0}, "mean_difference": 0.17, "mean_absolute_difference_as_percent_of_the_mean_size": 1.9, "mean_absolute_difference_in_changes_between_members_as_percent_of_their_mean_size": 12.7}, "DD-PBE0 against r²SCAN": {"on_each_member's_sign": {"agree": 4, "disagree": 0}, "on_each_pair's_order": {"agree": 6, "disagree": 0}, "mean_difference": 0.6, "mean_absolute_difference_as_percent_of_the_mean_size": 6.7, "mean_absolute_difference_in_changes_between_members_as_percent_of_their_mean_size": 21.1}, "DD-RSH-CAM against r²SCAN": {"on_each_member's_sign": {"agree": 4, "disagree": 0}, "on_each_pair's_order": {"agree": 6, "disagree": 0}, "mean_difference": 0.575, "mean_absolute_difference_as_percent_of_the_mean_size": 6.4, "mean_absolute_difference_in_changes_between_members_as_percent_of_their_mean_size": 25.3}}}, {"quantity": "electron's effective mass, in m₀", "methods_and_checks": ["Plane-wave PAW calculations in the DFT code, on periodic amorphous cells of about 72 metal atoms, which a learned potential quenched and r²SCAN relaxed. The other methods are single points there, and the nuclei are at rest. Each value is from six to eight cells, which the methods share, so they can agree on a difference that is only the cells' scatter. Cells that began to crystallise were dropped, and r²SCAN aged the rest by keeping the lower forms that passing defects set off. Real films are sputtered or grown, and not quenched. The mass is the mean of three at the conduction band's minimum, with no carriers."], "members": [{"member": "In:Ga:Zn = 2:0:1, cooled at 30 K/ps", "note": "r²SCAN's standard error over 8 cells is 0.001.", "r²SCAN": 0.191, "TASK": 0.246, "HSE06": 0.221}, {"member": "In:Ga:Zn = 2:1:1, cooled at 10 K/ps", "note": "r²SCAN's standard error over 8 cells is 0.001.", "r²SCAN": 0.222, "TASK": 0.277, "HSE06": 0.247}, {"member": "In:Ga:Zn = 2:2:1, cooled at 10 K/ps", "note": "r²SCAN's standard error over 8 cells is 0.002.", "r²SCAN": 0.238, "TASK": 0.294, "HSE06": 0.262}, {"member": "In:Ga:Zn = 2:3:1, cooled at 10 K/ps", "note": "r²SCAN's standard error over 8 cells is 0.002.", "r²SCAN": 0.246, "TASK": 0.302, "HSE06": 0.268}], "agreement": {"margin": 0.004, "all methods": {"on_each_member's_sign": {"agree": 4, "disagree": 0}, "on_each_pair's_order": {"agree": 6, "disagree": 0}}, "TASK against r²SCAN": {"on_each_member's_sign": {"agree": 4, "disagree": 0}, "on_each_pair's_order": {"agree": 6, "disagree": 0}, "mean_difference": 0.0555, "mean_absolute_difference_as_percent_of_the_mean_size": 24.7, "mean_absolute_difference_in_changes_between_members_as_percent_of_their_mean_size": 2.2}, "HSE06 against r²SCAN": {"on_each_member's_sign": {"agree": 4, "disagree": 0}, "on_each_pair's_order": {"agree": 6, "disagree": 0}, "mean_difference": 0.0253, "mean_absolute_difference_as_percent_of_the_mean_size": 11.3, "mean_absolute_difference_in_changes_between_members_as_percent_of_their_mean_size": 13.8}}}, {"quantity": "optical permittivity ε∞", "methods_and_checks": ["Plane-wave PAW calculations in the DFT code, on periodic amorphous cells of about 72 metal atoms, which a learned potential quenched and r²SCAN relaxed. The other methods are single points there, and the nuclei are at rest. Each value is from six to eight cells, which the methods share, so they can agree on a difference that is only the cells' scatter. Cells that began to crystallise were dropped, and r²SCAN aged the rest by keeping the lower forms that passing defects set off. Real films are sputtered or grown, and not quenched. DD-PBE0's share of exact exchange is here 1.11 over r²SCAN's ε∞ of the cell."], "members": [{"member": "In:Ga:Zn = 2:0:1, cooled at 30 K/ps", "note": "r²SCAN's standard error over 8 cells is 0.01.", "r²SCAN": 4.54, "DD-PBE0": 4.06}, {"member": "In:Ga:Zn = 2:1:1, cooled at 10 K/ps", "note": "r²SCAN's standard error over 8 cells is 0.02.", "r²SCAN": 4.17, "DD-PBE0": 3.75}, {"member": "In:Ga:Zn = 2:2:1, cooled at 10 K/ps", "note": "r²SCAN's standard error over 8 cells is 0.03.", "r²SCAN": 3.99, "DD-PBE0": 3.6}, {"member": "In:Ga:Zn = 2:3:1, cooled at 10 K/ps", "note": "r²SCAN's standard error over 8 cells is 0.02.", "r²SCAN": 3.91, "DD-PBE0": 3.55}], "agreement": {"margin": 0.05, "DD-PBE0 against r²SCAN": {"on_each_member's_sign": {"agree": 4, "disagree": 0}, "on_each_pair's_order": {"agree": 5, "disagree": 0, "too_close_to_tell": 1}, "mean_difference": -0.413, "mean_absolute_difference_as_percent_of_the_mean_size": 9.9, "mean_absolute_difference_in_changes_between_members_as_percent_of_their_mean_size": 18.8}}}, {"quantity": "ions' part of the static permittivity", "methods_and_checks": ["Plane-wave PAW calculations in the DFT code, on periodic amorphous cells of about 72 metal atoms, which a learned potential quenched and r²SCAN relaxed. The other methods are single points there, and the nuclei are at rest. Each value is from six to eight cells, which the methods share, so they can agree on a difference that is only the cells' scatter. Cells that began to crystallise were dropped, and r²SCAN aged the rest by keeping the lower forms that passing defects set off. Real films are sputtered or grown, and not quenched. The ions' part is harmonic and at fixed strain, and one soft mode can raise it greatly, so a film's is its cells' median."], "members": [{"member": "In:Ga:Zn = 2:0:1, cooled at 30 K/ps", "note": "r²SCAN's standard error over 8 cells is 0.2.", "r²SCAN": 10.2}, {"member": "In:Ga:Zn = 2:1:1, cooled at 10 K/ps", "note": "r²SCAN's standard error over 8 cells is 1.", "r²SCAN": 10.0}, {"member": "In:Ga:Zn = 2:2:1, cooled at 10 K/ps", "note": "r²SCAN's standard error over 8 cells is 0.4.", "r²SCAN": 8.9}, {"member": "In:Ga:Zn = 2:3:1, cooled at 10 K/ps", "note": "r²SCAN's standard error over 8 cells is 0.6.", "r²SCAN": 9.4}]}, {"quantity": "density, in g/cm³", "methods_and_checks": ["Plane-wave PAW calculations in the DFT code, on periodic amorphous cells of about 72 metal atoms, which a learned potential quenched and r²SCAN relaxed. The other methods are single points there, and the nuclei are at rest. Each value is from six to eight cells, which the methods share, so they can agree on a difference that is only the cells' scatter. Cells that began to crystallise were dropped, and r²SCAN aged the rest by keeping the lower forms that passing defects set off. Real films are sputtered or grown, and not quenched."], "members": [{"member": "In:Ga:Zn = 2:0:1, cooled at 30 K/ps", "note": "r²SCAN's standard error over 8 cells is 0.02.", "r²SCAN": 6.48}, {"member": "In:Ga:Zn = 2:1:1, cooled at 10 K/ps", "note": "r²SCAN's standard error over 8 cells is 0.04.", "r²SCAN": 6.1}, {"member": "In:Ga:Zn = 2:2:1, cooled at 10 K/ps", "note": "r²SCAN's standard error over 8 cells is 0.04.", "r²SCAN": 5.88}, {"member": "In:Ga:Zn = 2:3:1, cooled at 10 K/ps", "note": "r²SCAN's standard error over 8 cells is 0.03.", "r²SCAN": 5.81}]}, {"quantity": "mean In–O bond, in Å", "methods_and_checks": ["Plane-wave PAW calculations in the DFT code, on periodic amorphous cells of about 72 metal atoms, which a learned potential quenched and r²SCAN relaxed. The other methods are single points there, and the nuclei are at rest. Each value is from six to eight cells, which the methods share, so they can agree on a difference that is only the cells' scatter. Cells that began to crystallise were dropped, and r²SCAN aged the rest by keeping the lower forms that passing defects set off. Real films are sputtered or grown, and not quenched. A metal atom is bonded to each O within 2.65 Å for In, 2.4 for Ga and 2.5 for Zn."], "members": [{"member": "In:Ga:Zn = 2:0:1, cooled at 30 K/ps", "note": "r²SCAN's standard error over 8 cells is 0.001.", "r²SCAN": 2.179}, {"member": "In:Ga:Zn = 2:1:1, cooled at 10 K/ps", "note": "r²SCAN's standard error over 8 cells is 0.004.", "r²SCAN": 2.18}, {"member": "In:Ga:Zn = 2:2:1, cooled at 10 K/ps", "note": "r²SCAN's standard error over 8 cells is 0.004.", "r²SCAN": 2.181}, {"member": "In:Ga:Zn = 2:3:1, cooled at 10 K/ps", "note": "r²SCAN's standard error over 8 cells is 0.004.", "r²SCAN": 2.178}]}, {"quantity": "mean Zn–O bond, in Å", "methods_and_checks": ["Plane-wave PAW calculations in the DFT code, on periodic amorphous cells of about 72 metal atoms, which a learned potential quenched and r²SCAN relaxed. The other methods are single points there, and the nuclei are at rest. Each value is from six to eight cells, which the methods share, so they can agree on a difference that is only the cells' scatter. Cells that began to crystallise were dropped, and r²SCAN aged the rest by keeping the lower forms that passing defects set off. Real films are sputtered or grown, and not quenched. A metal atom is bonded to each O within 2.65 Å for In, 2.4 for Ga and 2.5 for Zn."], "members": [{"member": "In:Ga:Zn = 2:0:1, cooled at 30 K/ps", "note": "r²SCAN's standard error over 8 cells is 0.004.", "r²SCAN": 2.013}, {"member": "In:Ga:Zn = 2:1:1, cooled at 10 K/ps", "note": "r²SCAN's standard error over 8 cells is 0.005.", "r²SCAN": 2.011}, {"member": "In:Ga:Zn = 2:2:1, cooled at 10 K/ps", "note": "r²SCAN's standard error over 8 cells is 0.006.", "r²SCAN": 2.015}, {"member": "In:Ga:Zn = 2:3:1, cooled at 10 K/ps", "note": "r²SCAN's standard error over 8 cells is 0.006.", "r²SCAN": 2.023}]}, {"quantity": "mean number of bonds of In", "methods_and_checks": ["Plane-wave PAW calculations in the DFT code, on periodic amorphous cells of about 72 metal atoms, which a learned potential quenched and r²SCAN relaxed. The other methods are single points there, and the nuclei are at rest. Each value is from six to eight cells, which the methods share, so they can agree on a difference that is only the cells' scatter. Cells that began to crystallise were dropped, and r²SCAN aged the rest by keeping the lower forms that passing defects set off. Real films are sputtered or grown, and not quenched. A metal atom is bonded to each O within 2.65 Å for In, 2.4 for Ga and 2.5 for Zn."], "members": [{"member": "In:Ga:Zn = 2:0:1, cooled at 30 K/ps", "note": "r²SCAN's standard error over 8 cells is 0.02.", "r²SCAN": 5.47}, {"member": "In:Ga:Zn = 2:1:1, cooled at 10 K/ps", "note": "r²SCAN's standard error over 8 cells is 0.06.", "r²SCAN": 5.49}, {"member": "In:Ga:Zn = 2:2:1, cooled at 10 K/ps", "note": "r²SCAN's standard error over 8 cells is 0.05.", "r²SCAN": 5.48}, {"member": "In:Ga:Zn = 2:3:1, cooled at 10 K/ps", "note": "r²SCAN's standard error over 8 cells is 0.06.", "r²SCAN": 5.51}]}, {"quantity": "mean number of bonds of Zn", "methods_and_checks": ["Plane-wave PAW calculations in the DFT code, on periodic amorphous cells of about 72 metal atoms, which a learned potential quenched and r²SCAN relaxed. The other methods are single points there, and the nuclei are at rest. Each value is from six to eight cells, which the methods share, so they can agree on a difference that is only the cells' scatter. Cells that began to crystallise were dropped, and r²SCAN aged the rest by keeping the lower forms that passing defects set off. Real films are sputtered or grown, and not quenched. A metal atom is bonded to each O within 2.65 Å for In, 2.4 for Ga and 2.5 for Zn."], "members": [{"member": "In:Ga:Zn = 2:0:1, cooled at 30 K/ps", "note": "r²SCAN's standard error over 8 cells is 0.04.", "r²SCAN": 4.23}, {"member": "In:Ga:Zn = 2:1:1, cooled at 10 K/ps", "note": "r²SCAN's standard error over 8 cells is 0.03.", "r²SCAN": 4.19}, {"member": "In:Ga:Zn = 2:2:1, cooled at 10 K/ps", "note": "r²SCAN's standard error over 8 cells is 0.05.", "r²SCAN": 4.25}, {"member": "In:Ga:Zn = 2:3:1, cooled at 10 K/ps", "note": "r²SCAN's standard error over 8 cells is 0.06.", "r²SCAN": 4.31}]}, {"quantity": "mean number of bonds of O", "methods_and_checks": ["Plane-wave PAW calculations in the DFT code, on periodic amorphous cells of about 72 metal atoms, which a learned potential quenched and r²SCAN relaxed. The other methods are single points there, and the nuclei are at rest. Each value is from six to eight cells, which the methods share, so they can agree on a difference that is only the cells' scatter. Cells that began to crystallise were dropped, and r²SCAN aged the rest by keeping the lower forms that passing defects set off. Real films are sputtered or grown, and not quenched. A metal atom is bonded to each O within 2.65 Å for In, 2.4 for Ga and 2.5 for Zn."], "members": [{"member": "In:Ga:Zn = 2:0:1, cooled at 30 K/ps", "note": "r²SCAN's standard error over 8 cells is 0.008.", "r²SCAN": 3.79}, {"member": "In:Ga:Zn = 2:1:1, cooled at 10 K/ps", "note": "r²SCAN's standard error over 8 cells is 0.03.", "r²SCAN": 3.54}, {"member": "In:Ga:Zn = 2:2:1, cooled at 10 K/ps", "note": "r²SCAN's standard error over 8 cells is 0.02.", "r²SCAN": 3.41}, {"member": "In:Ga:Zn = 2:3:1, cooled at 10 K/ps", "note": "r²SCAN's standard error over 8 cells is 0.02.", "r²SCAN": 3.34}]}, {"quantity": "mean Ga–O bond, in Å", "methods_and_checks": ["Plane-wave PAW calculations in the DFT code, on periodic amorphous cells of about 72 metal atoms, which a learned potential quenched and r²SCAN relaxed. The other methods are single points there, and the nuclei are at rest. Each value is from six to eight cells, which the methods share, so they can agree on a difference that is only the cells' scatter. Cells that began to crystallise were dropped, and r²SCAN aged the rest by keeping the lower forms that passing defects set off. Real films are sputtered or grown, and not quenched. A metal atom is bonded to each O within 2.65 Å for In, 2.4 for Ga and 2.5 for Zn."], "members": [{"member": "In:Ga:Zn = 2:1:1, cooled at 10 K/ps", "note": "r²SCAN's standard error over 8 cells is 0.006.", "r²SCAN": 1.893}, {"member": "In:Ga:Zn = 2:2:1, cooled at 10 K/ps", "note": "r²SCAN's standard error over 8 cells is 0.005.", "r²SCAN": 1.888}, {"member": "In:Ga:Zn = 2:3:1, cooled at 10 K/ps", "note": "r²SCAN's standard error over 8 cells is 0.003.", "r²SCAN": 1.893}]}, {"quantity": "mean number of bonds of Ga", "methods_and_checks": ["Plane-wave PAW calculations in the DFT code, on periodic amorphous cells of about 72 metal atoms, which a learned potential quenched and r²SCAN relaxed. The other methods are single points there, and the nuclei are at rest. Each value is from six to eight cells, which the methods share, so they can agree on a difference that is only the cells' scatter. Cells that began to crystallise were dropped, and r²SCAN aged the rest by keeping the lower forms that passing defects set off. Real films are sputtered or grown, and not quenched. A metal atom is bonded to each O within 2.65 Å for In, 2.4 for Ga and 2.5 for Zn."], "members": [{"member": "In:Ga:Zn = 2:1:1, cooled at 10 K/ps", "note": "r²SCAN's standard error over 8 cells is 0.05.", "r²SCAN": 4.33}, {"member": "In:Ga:Zn = 2:2:1, cooled at 10 K/ps", "note": "r²SCAN's standard error over 8 cells is 0.04.", "r²SCAN": 4.32}, {"member": "In:Ga:Zn = 2:3:1, cooled at 10 K/ps", "note": "r²SCAN's standard error over 8 cells is 0.03.", "r²SCAN": 4.36}]}]}